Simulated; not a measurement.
{"formula": "Zr2FePdBi2", "space_group": "I-42d", "property": "large polarons", "method": {"name": "r²SCAN, by Fröhlich's model and Feynman's solution of it, from the band masses, the Born charges and the vibrations at Γ", "program": "dft", "known_error": "In our tests on six simple semiconductors and halides, the electrons' coupling lay within 20% of the value that follows from measurements in five (listed by Devreese, arXiv:cond-mat/0004497) and was half of it in CuCl (whose measured phonon we took from memory), and holes, edges of d or f bands and compounds of Pb, Bi or Po weren't tested."}, "notes": ["Spin–orbit coupling is left out. Where an edge is made of the levels of Bi, other than s levels, it can change that carrier's mass severalfold, and the other values change with the mass.", "Masses are in electron masses, at the polar phonons' energy from each band edge, and α is the Fröhlich coupling. The model leaves out short-range forces, which can trap a carrier whatever its α.", "Here k is in the reciprocal vectors of the cell that is given."], "caution": "Some of these results are doubtful; see the notes after them.", "structure": {"cell": {"a": 6.357, "c": 12.594}, "sites": [["Zr", "8d", 0.2371, 0.25, 0.125], ["Fe", "4a", 0, 0, 0], ["Pd", "4b", 0, 0, 0.5], ["Bi", "8d", 0.7626, 0.25, 0.125]], "relaxed_in": "r²SCAN", "starting_structure": "a calculated one from the Open Quantum Materials Database"}, "values": {"electron_frohlich_coupling": 0.388, "electron_polaron_binding_meV": 11, "electron_polaron_mass_m_e": 0.99, "hole_frohlich_coupling": null, "hole_polaron_binding_meV": null, "hole_polaron_mass_m_e": null, "mean_longitudinal_polar_phonon_meV": 28}, "ground_state": {"method": "r²SCAN", "program": "dft", "energy_above_hull_meV_per_atom": null, "magnetic_order": "none"}, "notes_on_the_results": {"notes": ["ε∞ is 20.61 and ε₀ is 33.2, and 1/ε∞ − 1/ε₀, as a mean over directions, is 0.0183. The longitudinal polar modes that screen most lie between 19 and 33 meV.", "Electrons, at a point near k = (0, 0, 0.76): the conductivity mass is 0.93, and α uses ⟨√m⟩² = 0.89. Summed over the polar modes, α is 0.39, and with a mean phonon of 28 meV the length √(ħ/2mω) is 12.4 Å. The polaron is bound by 10.9 meV, and its mass is 0.99.", "Holes, at the zone-boundary point k = (0.5, 0.5, 0): the conductivity mass is 1.9, and α uses ⟨√m⟩² = 1.9, over 2 bands. Summed over the polar modes, α is 0.59, and with a mean phonon of 28 meV the length √(ħ/2mω) is 8.5 Å. The polaron is bound by 16.3 meV, and its mass is 2.2. With the band's anisotropy, the coupling adds to the polaron's mass, to first order, as α = 0.86 would in a round band. By direction and band, the masses run from about 0.78 to 44 or more, so one mass stands for them only roughly. The conductivity mass and the polaron's mass are unsure, since they depend on how the band is interpolated and averaged between the calculated directions. Another valley at Γ, 0.07 eV further from the gap, is left out. None of these numbers for the holes counts as a value, since in some directions their band turns back short of the energy at which its mass is fitted, so that the fitted masses jump from one direction to the next.", "Each band within 0.12 eV of an edge is calculated out to 0.4 Å⁻¹ from it, and interpolated smoothly between the calculated directions. The conductivity mass is from the carriers' mean squared speed in those bands, by Boltzmann's weights. Their kT is set to two fifths of the phonons' energy, so that a parabolic band's current would be carried at that energy.", "For the coupling and the range of masses, a band is taken as a parabola in each direction, which understates α and the polaron's mass where it flattens further out. Where it doesn't reach the phonons' energy, the parabola is fitted where it comes nearest to that, and is rough. In the coupling, a split-off band counts by its Boltzmann factor at 300 K, or is left out if it's over 0.04 eV away and flat in some direction. A polaron's mass is the conductivity mass times the factor that Feynman's whole solution gives for the ellipsoid that best fits its band.", "With so narrow a calculated gap, ε∞ and a light band's mass can be far off, and the polarons' values with them.", "The remaining notes are on the crystal's structure and ground state.", "Spin–orbit coupling narrows the gap in r²SCAN little, if at all. In our tests on such compounds of Pb, Bi or Po, that gap was typically 20 to 30% narrower than HSE06's, which may itself be too wide."]}, "run_times": {"this_property": ["r²SCAN DFPT Γ-point phonons, permittivity and Born charges with their ground state (12 atoms, 5×5×5 k-mesh, further k-points of its own for the field's response): 73 s on 16 vCPUs (AMD EPYC).", "r²SCAN single point with band energies, 5 runs (12 atoms, 5×5×5 k-mesh): from 12 s (bands at 3 k-points) to 42 s (bands at 50 k-points) on 4 vCPUs (AMD EPYC), summing to 2.0 min.", "Together these used 27 vCPU-minutes."]}}